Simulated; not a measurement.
{"series": "Wet etching by NH₃, with 3 further water molecules: Si–OSiH₃, with OH or CH₃ on the centre", "what_changes": "the number of CH₃ groups on the centre", "about": "These values are gathered from the members' own records, and the series may have further members that aren't given here. A pair of members is compared in the methods that have both. The methods disagree on it if two put it in opposite orders, each by more than any stated margin, and it's otherwise too close to tell if one is within that margin. Signs are counted likewise. A percentage is null where the mean size is within the margin. Agreement between methods doesn't show that they're right.", "quantities": [{"quantity": "the free-energy barrier at 25 °C, in kJ/mol, as the largest rise from the separate reactants, their complex or an intermediate", "methods_and_checks": ["Each cluster is a free molecule, whose name gives the bond that breaks after a dash, or as atoms 1 and 2 of its SMILES, and one step's rate isn't a film's etch rate. The functionals' values are def2-TZVPD single points by PySCF 2.15.1, in SMD water unless another continuum is named, on B3LYP-D4's structures, which a learned potential proposed, and with B3LYP-D4's vibrations. Any CCSD(T) is Psi4 1.11's DLPNO, with MP2's correction to the basis limit and ωB97M-V's solvation. The separate reactants are the cluster alone, and the etchant with its waters, each at 1 mol/L but for water, which is pure. Every method's barrier is along the path whose top is the lowest found by ωB97M-V, though it may start from a minimum beside that path, and every method's highest free energy is on that same path, which needn't be the lowest by the other methods. These calculations missed their check against measurements. ωB97M-V's barriers are 13 kJ/mol (17%) off on average for molecules in water, and order 49 of 53 clearly different pairs rightly, but its differences are about as far off as the measured ones are large. Against films' etch rates it's 27 kJ/mol (30%) off for Si, Ge and their compounds, and 44 (54%) too low for metals' oxides. It orders only 24 of 35 clear pairs of films rightly, and wrongly makes nitride faster than silica in dilute HF, and Ge slower than Si in H₂O₂."], "members": [{"member": "Si(OH)₃–OSiH₃", "note": "Associative.", "ωB97M-V": 114.7, "PBE0-D3(BJ)": 107.9, "r²SCAN-D4": 101.4, "LC-ωPBE-D3(BJ)": 115.3, "CCSD(T)": 124.9, "ωB97M-V in C-PCM": 115.0}, {"member": "Si(CH₃)(OH)₂–OSiH₃", "note": "Associative.", "ωB97M-V": 112.1, "PBE0-D3(BJ)": 106.2, "r²SCAN-D4": 100.4, "LC-ωPBE-D3(BJ)": 112.4, "CCSD(T)": 119.7, "ωB97M-V in C-PCM": 116.9}, {"member": "Si(CH₃)₃–OSiH₃", "note": "Associative.", "ωB97M-V": 112.0, "PBE0-D3(BJ)": 109.8, "r²SCAN-D4": 106.3, "LC-ωPBE-D3(BJ)": 111.4, "ωB97M-V in C-PCM": 124.2}], "agreement": {"margin": 4.0, "all methods": {"on_each_member's_sign": {"agree": 3, "disagree": 0}, "on_each_pair's_order": {"agree": 0, "disagree": 0, "too_close_to_tell": 3}}, "PBE0-D3(BJ) against ωB97M-V": {"on_each_member's_sign": {"agree": 3, "disagree": 0}, "on_each_pair's_order": {"agree": 0, "disagree": 0, "too_close_to_tell": 3}, "mean_difference": -4.97, "mean_absolute_difference_as_percent_of_the_mean_size": 4.4, "mean_absolute_difference_in_changes_between_members_as_percent_of_their_mean_size": null}, "r²SCAN-D4 against ωB97M-V": {"on_each_member's_sign": {"agree": 3, "disagree": 0}, "on_each_pair's_order": {"agree": 0, "disagree": 0, "too_close_to_tell": 3}, "mean_difference": -10.2, "mean_absolute_difference_as_percent_of_the_mean_size": 9.1, "mean_absolute_difference_in_changes_between_members_as_percent_of_their_mean_size": null}, "LC-ωPBE-D3(BJ) against ωB97M-V": {"on_each_member's_sign": {"agree": 3, "disagree": 0}, "on_each_pair's_order": {"agree": 0, "disagree": 0, "too_close_to_tell": 3}, "mean_difference": 0.1, "mean_absolute_difference_as_percent_of_the_mean_size": 0.4, "mean_absolute_difference_in_changes_between_members_as_percent_of_their_mean_size": null}, "ωB97M-V in C-PCM against ωB97M-V": {"on_each_member's_sign": {"agree": 3, "disagree": 0}, "on_each_pair's_order": {"agree": 0, "disagree": 0, "too_close_to_tell": 3}, "mean_difference": 5.77, "mean_absolute_difference_as_percent_of_the_mean_size": 5.1, "mean_absolute_difference_in_changes_between_members_as_percent_of_their_mean_size": null}, "CCSD(T) against ωB97M-V": {"on_each_member's_sign": {"agree": 2, "disagree": 0}, "on_each_pair's_order": {"agree": 0, "disagree": 0, "too_close_to_tell": 1}, "mean_difference": 8.9, "mean_absolute_difference_as_percent_of_the_mean_size": 7.8, "mean_absolute_difference_in_changes_between_members_as_percent_of_their_mean_size": null}}}, {"quantity": "the path's highest free energy above the separate reactants at 25 °C, in kJ/mol", "methods_and_checks": ["Each cluster is a free molecule, whose name gives the bond that breaks after a dash, or as atoms 1 and 2 of its SMILES, and one step's rate isn't a film's etch rate. The functionals' values are def2-TZVPD single points by PySCF 2.15.1, in SMD water unless another continuum is named, on B3LYP-D4's structures, which a learned potential proposed, and with B3LYP-D4's vibrations. Any CCSD(T) is Psi4 1.11's DLPNO, with MP2's correction to the basis limit and ωB97M-V's solvation. The separate reactants are the cluster alone, and the etchant with its waters, each at 1 mol/L but for water, which is pure. Every method's barrier is along the path whose top is the lowest found by ωB97M-V, though it may start from a minimum beside that path, and every method's highest free energy is on that same path, which needn't be the lowest by the other methods. These calculations missed their check against measurements. ωB97M-V's barriers are 13 kJ/mol (17%) off on average for molecules in water, and order 49 of 53 clearly different pairs rightly, but its differences are about as far off as the measured ones are large. Against films' etch rates it's 27 kJ/mol (30%) off for Si, Ge and their compounds, and 44 (54%) too low for metals' oxides. It orders only 24 of 35 clear pairs of films rightly, and wrongly makes nitride faster than silica in dilute HF, and Ge slower than Si in H₂O₂."], "members": [{"member": "Si(OH)₃–OSiH₃", "ωB97M-V": 114.7, "PBE0-D3(BJ)": 107.9, "r²SCAN-D4": 101.4, "LC-ωPBE-D3(BJ)": 115.3, "CCSD(T)": 124.9, "ωB97M-V in C-PCM": 115.0}, {"member": "Si(CH₃)(OH)₂–OSiH₃", "ωB97M-V": 112.1, "PBE0-D3(BJ)": 106.2, "r²SCAN-D4": 100.4, "LC-ωPBE-D3(BJ)": 112.4, "CCSD(T)": 119.7, "ωB97M-V in C-PCM": 116.9}, {"member": "Si(CH₃)₃–OSiH₃", "ωB97M-V": 112.0, "PBE0-D3(BJ)": 109.8, "r²SCAN-D4": 106.3, "LC-ωPBE-D3(BJ)": 111.4, "ωB97M-V in C-PCM": 124.2}], "agreement": {"margin": 4.0, "all methods": {"on_each_member's_sign": {"agree": 3, "disagree": 0}, "on_each_pair's_order": {"agree": 0, "disagree": 0, "too_close_to_tell": 3}}, "PBE0-D3(BJ) against ωB97M-V": {"on_each_member's_sign": {"agree": 3, "disagree": 0}, "on_each_pair's_order": {"agree": 0, "disagree": 0, "too_close_to_tell": 3}, "mean_difference": -4.97, "mean_absolute_difference_as_percent_of_the_mean_size": 4.4, "mean_absolute_difference_in_changes_between_members_as_percent_of_their_mean_size": null}, "r²SCAN-D4 against ωB97M-V": {"on_each_member's_sign": {"agree": 3, "disagree": 0}, "on_each_pair's_order": {"agree": 0, "disagree": 0, "too_close_to_tell": 3}, "mean_difference": -10.2, "mean_absolute_difference_as_percent_of_the_mean_size": 9.1, "mean_absolute_difference_in_changes_between_members_as_percent_of_their_mean_size": null}, "LC-ωPBE-D3(BJ) against ωB97M-V": {"on_each_member's_sign": {"agree": 3, "disagree": 0}, "on_each_pair's_order": {"agree": 0, "disagree": 0, "too_close_to_tell": 3}, "mean_difference": 0.1, "mean_absolute_difference_as_percent_of_the_mean_size": 0.4, "mean_absolute_difference_in_changes_between_members_as_percent_of_their_mean_size": null}, "ωB97M-V in C-PCM against ωB97M-V": {"on_each_member's_sign": {"agree": 3, "disagree": 0}, "on_each_pair's_order": {"agree": 0, "disagree": 0, "too_close_to_tell": 3}, "mean_difference": 5.77, "mean_absolute_difference_as_percent_of_the_mean_size": 5.1, "mean_absolute_difference_in_changes_between_members_as_percent_of_their_mean_size": null}, "CCSD(T) against ωB97M-V": {"on_each_member's_sign": {"agree": 2, "disagree": 0}, "on_each_pair's_order": {"agree": 0, "disagree": 0, "too_close_to_tell": 1}, "mean_difference": 8.9, "mean_absolute_difference_as_percent_of_the_mean_size": 7.8, "mean_absolute_difference_in_changes_between_members_as_percent_of_their_mean_size": null}}}, {"quantity": "the free energy of the whole reaction with the neutral reagent, between separate molecules with no explicit water at 25 °C, in kJ/mol", "methods_and_checks": ["Each cluster is a free molecule, whose name gives the bond that breaks after a dash, or as atoms 1 and 2 of its SMILES, and one step's rate isn't a film's etch rate. The functionals' values are def2-TZVPD single points by PySCF 2.15.1, in SMD water unless another continuum is named, on B3LYP-D4's structures, which a learned potential proposed, and with B3LYP-D4's vibrations. Any CCSD(T) is Psi4 1.11's DLPNO, with MP2's correction to the basis limit and ωB97M-V's solvation. The separate reactants are the cluster alone, and the etchant with its waters, each at 1 mol/L but for water, which is pure.", "Against eight measured equilibria, ωB97M-V's net reactions are 28 kJ/mol (109%) too favourable for the four in which HF replaces a borate's OH, and 6 (47%) off on average for the rest."], "members": [{"member": "Si(OH)₃–OSiH₃", "ωB97M-V": 49.1, "PBE0-D3(BJ)": 47.3, "r²SCAN-D4": 51.2, "LC-ωPBE-D3(BJ)": 47.7, "CCSD(T)": 52.0, "ωB97M-V in C-PCM": 55.4}, {"member": "Si(CH₃)(OH)₂–OSiH₃", "ωB97M-V": 54.1, "PBE0-D3(BJ)": 52.2, "r²SCAN-D4": 56.3, "LC-ωPBE-D3(BJ)": 52.8, "CCSD(T)": 56.4, "ωB97M-V in C-PCM": 60.2}, {"member": "Si(CH₃)₃–OSiH₃", "ωB97M-V": 59.7, "PBE0-D3(BJ)": 57.9, "r²SCAN-D4": 61.6, "LC-ωPBE-D3(BJ)": 59.7, "CCSD(T)": 60.6, "ωB97M-V in C-PCM": 63.9}], "agreement": {"margin": 4.0, "all methods": {"on_each_member's_sign": {"agree": 3, "disagree": 0}, "on_each_pair's_order": {"agree": 2, "disagree": 0, "too_close_to_tell": 1}}, "PBE0-D3(BJ) against ωB97M-V": {"on_each_member's_sign": {"agree": 3, "disagree": 0}, "on_each_pair's_order": {"agree": 3, "disagree": 0}, "mean_difference": -1.83, "mean_absolute_difference_as_percent_of_the_mean_size": 3.4, "mean_absolute_difference_in_changes_between_members_as_percent_of_their_mean_size": 0.9}, "r²SCAN-D4 against ωB97M-V": {"on_each_member's_sign": {"agree": 3, "disagree": 0}, "on_each_pair's_order": {"agree": 3, "disagree": 0}, "mean_difference": 2.07, "mean_absolute_difference_as_percent_of_the_mean_size": 3.8, "mean_absolute_difference_in_changes_between_members_as_percent_of_their_mean_size": 2.8}, "LC-ωPBE-D3(BJ) against ωB97M-V": {"on_each_member's_sign": {"agree": 3, "disagree": 0}, "on_each_pair's_order": {"agree": 3, "disagree": 0}, "mean_difference": -0.9, "mean_absolute_difference_as_percent_of_the_mean_size": 1.7, "mean_absolute_difference_in_changes_between_members_as_percent_of_their_mean_size": 13.2}, "CCSD(T) against ωB97M-V": {"on_each_member's_sign": {"agree": 3, "disagree": 0}, "on_each_pair's_order": {"agree": 3, "disagree": 0}, "mean_difference": 2.03, "mean_absolute_difference_as_percent_of_the_mean_size": 3.7, "mean_absolute_difference_in_changes_between_members_as_percent_of_their_mean_size": 18.9}, "ωB97M-V in C-PCM against ωB97M-V": {"on_each_member's_sign": {"agree": 3, "disagree": 0}, "on_each_pair's_order": {"agree": 2, "disagree": 0, "too_close_to_tell": 1}, "mean_difference": 5.53, "mean_absolute_difference_as_percent_of_the_mean_size": 10.2, "mean_absolute_difference_in_changes_between_members_as_percent_of_their_mean_size": 19.8}}}]}